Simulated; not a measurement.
{"formula": "Na3PS3", "space_group": "P2_13", "property": "relaxed structure and formation energy", "method": {"name": "r²SCAN", "program": "dft", "known_error": "On compounds other than oxides and halides in our tests, it missed measured formation enthalpies by 0.06 eV per atom and volumes by 1.6% on average. Its competing phases and elements may have used any of our builds. Put on one zero, their energies agreed within 0.13 meV per atom in nine of ten, but about one magnetic run in fifty ended in another state."}, "notes": ["A learned potential took the relaxation's first steps, and DFT finished it. No distortion of lower symmetry was looked for, except any that an order of spins or orbitals brings, so the crystal may be unstable against one.", "The hull is built from a list of measured and predicted phases of these elements, in the same method. Most of those were relaxed by a learned potential and then loosely by DFT, which in a few left the potential's cell as it was.", "A label such as Na1 counts that element's sites, in the structure's order.", "The formation energy is relative to bcc Na, black P (measured enthalpies usually start from red P or else from white P, which lies higher) and orthorhombic S₈.", "Our list of phases has no other structure of this formula, so none was compared.", "The gap in r²SCAN is typically 20 to 30% too narrow, by our tests."], "values": {"formation_energy_eV_per_atom": -1.035, "energy_above_hull_meV_per_atom": 26, "cohesive_energy_eV_per_atom": 3.25, "band_gap_eV": 2.85, "gap_is_direct": false, "least_direct_gap_eV": 2.98, "density_g_per_cm3": 2.14, "volume_Å3_per_atom": 21.78, "magnetic_order": "none", "dimensions_of_bonding": 3, "is_polar": false, "nearest_neighbours_Å": {"P–S": 2.13, "Na–S": 2.81}, "neighbours": {"Na1": "6 S (3 at 2.98 and 3 at 3.21 Å), 1 Na at 3.34 Å and 3 P at 3.49 Å", "Na2": "6 S (3 at 2.83 and 3 at 2.96 Å) [NaS₆ octahedron, angles 69 to 105°]", "Na3": "6 S (3 at 2.81 and 3 at 2.99 Å)", "P": "3 S at 2.13 Å and 4 Na (1 at 3.12 and 3 at 3.49 Å)", "S": "1 P at 2.13 Å and 6 Na at 2.81 to 3.21 Å"}, "lowest_mixture_of_other_formulas": [{"formula": "Na4P2S6", "space_group": "C2/m", "share_of_atoms": 0.65, "formation_energy_eV_per_atom": -1.012, "structure_is_from": "the Materials Project"}, {"formula": "Na2S", "space_group": "Fm-3m", "share_of_atoms": 0.31, "formation_energy_eV_per_atom": -1.274, "structure_is_from": "the Materials Project"}, {"formula": "NaP7", "space_group": "I4_1/acd", "share_of_atoms": 0.039, "formation_energy_eV_per_atom": -0.208, "structure_is_from": "the Materials Project"}], "energy_above_that_mixture_meV_per_atom": 26}, "structure": {"cell": {"a": 8.481}, "sites": [["Na", "4a", 0.0834, 0.0834, 0.0834], ["Na", "4a", 0.311, 0.311, 0.311], ["Na", "4a", 0.8152, 0.8152, 0.8152], ["P", "4a", 0.5232, 0.5232, 0.5232], ["S", "12b", 0.0039, 0.2155, 0.3994]], "relaxed_in": "r²SCAN", "before_relaxation": {"source": "a guess, made by putting other elements into another crystal's structure, and relaxing or resizing it with learned potentials", "space_group": "P2_13", "cell": {"a": 8.498}, "sites": [["Na", "4a", 0.0849, 0.0849, 0.0849], ["Na", "4a", 0.3129, 0.3129, 0.3129], ["Na", "4a", 0.8109, 0.8109, 0.8109], ["P", "4a", 0.5245, 0.5245, 0.5245], ["S", "12b", 0.0077, 0.2146, 0.4003]]}}, "notes_on_the_results": {"notes": ["Through its 6 S, Na1 shares faces with 2 Na, edges with 6 Na, and corners with 12 Na (Na–S–Na 117 to 147°) and 6 P. Through its 6 S, Na2 shares faces with 4 Na and 1 P, edges with 3 Na, and corners with 12 Na (Na–S–Na 139 to 148°) and 3 P. Through its 6 S, Na3 shares faces with 4 Na, edges with 3 Na and 3 P, and corners with 12 Na (Na–S–Na 136 to 148°). Through its 3 S, P shares a face with 1 Na, edges with 3 Na, and corners with 9 Na.", "The relaxed crystal is itself among the listed phases, one built by analogy with a form of Na₃AsS₃.", "No moments survive from a start with parallel spins.", "The band gap is indirect, from a point near k = (0.43, 0, 0) to a point near k = (0.46, 0.44, 0.46). The least direct gap lies at a point near k = (0.28, 0.25, 0.27). Here k is in the reciprocal axes of the conventional cell."]}, "run_times": {"relaxation_and_ground_state": ["The learned potential PET-MAD, first guess at the structure, which DFT may not use (28 atoms): 19 s on 4 vCPUs (Intel Xeon).", "r²SCAN single point (28 atoms, 3×3×3 k-mesh, spin-polarised): 42 s on 4 vCPUs (Intel Xeon).", "r²SCAN single point (28 atoms, 5×5×5 k-mesh): 16 s on 16 vCPUs (Intel Xeon).", "r²SCAN relaxation (28 atoms, 3×3×3 k-mesh, 5 steps): 15 s on 16 vCPUs (Intel Xeon).", "r²SCAN single point with band energies, 3 runs (28 atoms, 3×3×3 k-mesh): from 12 s (bands at 31 k-points) to 41 s (bands at 71 k-points) on 16 vCPUs (Intel Xeon), summing to 83 s.", "Together these used 34 vCPU-minutes."]}}